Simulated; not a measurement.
{"series": "Sharp joins with Re(0001)", "what_changes": "the other conductor, and with it the match of the lattices", "about": "These values are gathered from the members' own records, and the series may have further members that aren't given here. A pair of members is compared in the methods that have both. The methods disagree on it if two put it in opposite orders, each by more than any stated margin, and it's otherwise too close to tell if one is within that margin. Signs are counted likewise. A percentage is null where the mean size is within the margin. Agreement between methods doesn't show that they're right.", "quantities": [{"quantity": "the specific resistance at 300 K, in fΩ m²", "methods_and_checks": ["Landauer transmission at zero bias between perfect leads, by plane-wave DFT, with every method on one structure. The value is 1/G − (1/G₁ + 1/G₂)/2, where G₁ and G₂ are the ballistic conductances of the two leads alone. This method missed its lab check. On sharp joins of 27 pairs of elemental metals, the main method differed from the resistances measured in cold, mostly sputtered multilayers by a factor of 1.8 on average, with 16 too high, and several off by over threefold. A magnet counted by a quarter of the sum of its two spins' resistances. Without the 4 pairs that mix most in those samples the mean factor was 1.6. Where two pairs' measurements differ by over 75%, it ordered them rightly 83% of the time. Through a layer of h-BN it was many orders of magnitude under the one measurement, whose transferred sheet may not have been in clean contact. We found no usable measurement for a conducting liner, a residue or a compound's join."], "members": [{"member": "Cu(111)", "note": "13:16 cells of Re:Cu, with their closest rows 14° apart and strains of up to 0.8%. Other forms, in r²SCAN: 1.45 (0.00 J/m² higher).", "r²SCAN": 1.43, "PBEsol": 1.38, "LAK": 1.62, "PBEsol+SOC": 1.69}, {"member": "Ir(111)", "note": "4:4 cells of Re:Ir, with their closest rows 0° apart and strains of up to 0.7%.", "r²SCAN": 0.844, "PBEsol": 0.786, "LAK": 0.926, "PBEsol+SOC": 1.44}, {"member": "Mo(110)", "note": "15:14 cells of Re:Mo, with their closest rows 11° apart and strains of up to 0.7%.", "r²SCAN": 0.81, "PBEsol": 0.768, "LAK": 0.877, "PBEsol+SOC": 1.05}, {"member": "Rh(111)", "note": "4:4 cells of Re:Rh, with their closest rows 0° apart and strains of up to 1.3%.", "r²SCAN": 1.31, "PBEsol": 1.22, "LAK": 1.5, "PBEsol+SOC": 1.68}, {"member": "Ru(0001)", "note": "4:4 cells of Re:Ru, with their closest rows 0° apart and strains of up to 1.0%. In r²SCAN, PBEsol, LAK and PBEsol+SOC: a crystal's potential in the slab strays from its bulk's by over 0.15 eV somewhere, so the slab may be too short. Other forms, in r²SCAN: 0.668 (0.00 J/m² higher).", "r²SCAN": 0.445, "PBEsol": 0.411, "LAK": 0.519, "PBEsol+SOC": 0.698}, {"member": "W(110)", "note": "15:14 cells of Re:W, with their closest rows 11° apart and strains of up to 0.7%. In r²SCAN, PBEsol, LAK and PBEsol+SOC: a crystal's potential in the slab strays from its bulk's by over 0.15 eV somewhere, so the slab may be too short. Other forms, in r²SCAN: 1.1 (0.04 J/m² higher).", "r²SCAN": 1.21, "PBEsol": 1.11, "LAK": 1.37, "PBEsol+SOC": 1.54}], "agreement": {"margin": 0.02, "all methods": {"on_each_member's_sign": {"agree": 6, "disagree": 0}, "on_each_pair's_order": {"agree": 13, "disagree": 0, "too_close_to_tell": 2}}, "PBEsol against r²SCAN": {"on_each_member's_sign": {"agree": 6, "disagree": 0}, "on_each_pair's_order": {"agree": 14, "disagree": 0, "too_close_to_tell": 1}, "mean_difference": -0.0623, "mean_absolute_difference_as_percent_of_the_mean_size": 6.2, "mean_absolute_difference_in_changes_between_members_as_percent_of_their_mean_size": 7.1}, "LAK against r²SCAN": {"on_each_member's_sign": {"agree": 6, "disagree": 0}, "on_each_pair's_order": {"agree": 15, "disagree": 0}, "mean_difference": 0.127, "mean_absolute_difference_as_percent_of_the_mean_size": 12.6, "mean_absolute_difference_in_changes_between_members_as_percent_of_their_mean_size": 15.3}, "PBEsol+SOC against r²SCAN": {"on_each_member's_sign": {"agree": 6, "disagree": 0}, "on_each_pair's_order": {"agree": 14, "disagree": 0, "too_close_to_tell": 1}, "mean_difference": 0.341, "mean_absolute_difference_as_percent_of_the_mean_size": 33.9, "mean_absolute_difference_in_changes_between_members_as_percent_of_their_mean_size": 32.4}}}, {"quantity": "the work of adhesion (the least, where several interfaces were parted), in J/m²", "methods_and_checks": ["Plane-wave DFT, at 0 K, with the other methods as single points. Works of adhesion missed our lab check, on 12 similar pairs, nearly all with Cu. Clean cells at 0 K differed from the measurements, most of which were made hot, by 99% of their size on average (10 too high)."], "members": [{"member": "Cu(111)", "note": "13:16 cells of Re:Cu, with their closest rows 14° apart and strains of up to 0.8%.", "r²SCAN": 3.27, "PBEsol": 3.54, "RPBE": 2.57}, {"member": "Ir(111)", "note": "4:4 cells of Re:Ir, with their closest rows 0° apart and strains of up to 0.7%.", "r²SCAN": 6.11, "PBEsol": 6.46, "RPBE": 5.27}, {"member": "Mo(110)", "note": "15:14 cells of Re:Mo, with their closest rows 11° apart and strains of up to 0.7%.", "r²SCAN": 4.84, "PBEsol": 5.13, "RPBE": 4.19}, {"member": "Rh(111)", "note": "4:4 cells of Re:Rh, with their closest rows 0° apart and strains of up to 1.3%.", "r²SCAN": 5.67, "PBEsol": 6.06, "RPBE": 4.85}, {"member": "Ru(0001)", "note": "4:4 cells of Re:Ru, with their closest rows 0° apart and strains of up to 1.0%.", "r²SCAN": 5.93, "PBEsol": 6.31, "RPBE": 5.12}, {"member": "W(110)", "note": "15:14 cells of Re:W, with their closest rows 11° apart and strains of up to 0.7%.", "r²SCAN": 5.28, "PBEsol": 5.41, "RPBE": 4.52}], "agreement": {"margin": 0.05, "all methods": {"on_each_member's_sign": {"agree": 6, "disagree": 0}, "on_each_pair's_order": {"agree": 15, "disagree": 0}}, "PBEsol against r²SCAN": {"on_each_member's_sign": {"agree": 6, "disagree": 0}, "on_each_pair's_order": {"agree": 15, "disagree": 0}, "mean_difference": 0.302, "mean_absolute_difference_as_percent_of_the_mean_size": 5.8, "mean_absolute_difference_in_changes_between_members_as_percent_of_their_mean_size": 9.5}, "RPBE against r²SCAN": {"on_each_member's_sign": {"agree": 6, "disagree": 0}, "on_each_pair's_order": {"agree": 15, "disagree": 0}, "mean_difference": -0.763, "mean_absolute_difference_as_percent_of_the_mean_size": 14.7, "mean_absolute_difference_in_changes_between_members_as_percent_of_their_mean_size": 7.6}}}]}